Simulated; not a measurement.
{"formula": "BaAlSn", "space_group": "P6_3/mmc", "property": "Bader charges", "method": {"name": "r²SCAN, with Bader's analysis of the density", "program": "our DFT code", "known_error": "In our tests on over 100 crystals, our DFT code's and VASP's mean charges of an element differed by 0.01 e in the median, and by about 0.3 e at most, in perchlorates, where our DFT code's match a calculation with all the electrons."}, "notes": ["Sites are numbered by element in the order of the structure's list, and are given only where an element's atoms differ by 0.05 e or more.", "A Bader charge is not an oxidation state: in a salt it's usually smaller, and in an alloy it also counts how the atoms share the space.", "Our own script averages the atoms' charges, and gives any maximum of the density on a bond between two like atoms of a non-metal or metalloid to those atoms.", "Electrons between the atoms, as in an electride, count as an atom's unless the density has a maximum there.", "The values leave out spin–orbit coupling."], "values": {"mean_charges_e": {"Ba": 1.21, "Al": 0.61, "Sn": -1.82}, "charges_of_unlike_sites_e": {"Ba1": 1.24, "Ba2": 1.17}, "mean_basin_volumes_Å3": {"Ba": 30.4, "Al": 21.2, "Sn": 46.2}}, "structure": {"cell": {"a": 4.646, "c": 20.922}, "sites": [["Ba", "2a", 0, 0, 0], ["Ba", "2b", 0, 0, 0.25], ["Al", "4f", "1/3", "2/3", 0.1404], ["Sn", "4f", "1/3", "2/3", 0.6169]], "relaxed_in": "r²SCAN", "starting_structure": "a calculated one from the Alexandria database"}, "ground_state": {"method": "r²SCAN", "program": "our DFT code", "energy_above_hull_meV_per_atom": 8, "magnetic_order": "none"}, "run_times": {"this_property": ["Our DFT code, r²SCAN single point with Bader charges (12 atoms, 363 k-points): 29 s on 4 vCPUs (AMD EPYC)."]}}